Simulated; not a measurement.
{"series": "Core levels of the products of the adsorption of the methylchlorosilanes on bare Ru(0001)", "what_changes": "the number of Cl", "about": "These values are gathered from the members' own records, and the series may have further members that aren't given here. A pair of members is compared in the methods that have both. The methods disagree on it if two put it in opposite orders, each by more than any stated margin, and it's otherwise too close to tell if one is within that margin. Signs are counted likewise. A percentage is null where the mean size is within the margin. Agreement between methods doesn't show that they're right.", "quantities": [{"quantity": "Si 2p3/2 binding energy from the Fermi level, in eV", "methods_and_checks": ["Plane-wave PAW DFT in VASP 6.6.1, as the difference of total energies with and without a core hole, corrected on a surface for the hole's periodic images. Each functional takes the same structure, which r²SCAN+rVV10 in our DFT code relaxed, mostly from a learned potential's proposal. Each element's binding energies are tied to one measured line, so the functionals' agreement on their size shows little, and it's their changes between members that test them. The runs have a frozen core, and on our test molecules r²SCAN's 2p shifts of Al, Si, P and S were on average 6 to 7% larger than all-electron PySCF's, by up to 0.6 eV, and some metals' were off by as large a share or more. A small shift whose initial- and final-state parts nearly cancel can be off by a larger one. A member with unlike atoms of an element gives the sort that its note names. Unless the quantity names an element, that atom can be of another element from one member to the next, as the one that binds comes first. Outside metals each face has its own zero, its vacuum level, so a change of binding energy between faces includes that of their potentials, and spectra wouldn't show it as it stands. Members can differ in their site and coverage, and their own records have the known errors."], "members": [{"member": "SiMe3Cl", "note": "2p3/2 of Si in C3H9Si, bonded to 3 C, and to 3 Ru of the surface; its sort is unchecked against measurements", "r²SCAN": 99.66, "RPBE": 99.69, "PBEsol": 99.72}, {"member": "SiMe2Cl2", "note": "2p3/2 of Si in C2H6ClSi, bonded to 2 C and Cl, and to 2 Ru of the surface; its sort is unchecked against measurements", "r²SCAN": 100.15, "RPBE": 100.17, "PBEsol": 100.19}, {"member": "SiMeCl3", "note": "2p3/2 of Si in CH3Cl2Si, bonded to C and 2 Cl, and to Ru of the surface; its sort is unchecked against measurements", "r²SCAN": 100.84, "RPBE": 100.82, "PBEsol": 100.84}, {"member": "SiCl4", "note": "2p3/2 of Si in Cl3Si, bonded to 3 Cl, and to 2 Ru of the surface; its sort is unchecked against measurements", "r²SCAN": 101.39, "RPBE": 101.32, "PBEsol": 101.34}], "agreement": {"margin": 0.1, "all methods": {"on_each_member's_sign": {"agree": 4, "disagree": 0}, "on_each_pair's_order": {"agree": 6, "disagree": 0}}, "RPBE against r²SCAN": {"on_each_member's_sign": {"agree": 4, "disagree": 0}, "on_each_pair's_order": {"agree": 6, "disagree": 0}, "mean_difference": -0.01, "mean_absolute_difference_as_percent_of_the_mean_size": 0.0, "mean_absolute_difference_in_changes_between_members_as_percent_of_their_mean_size": 5.8}, "PBEsol against r²SCAN": {"on_each_member's_sign": {"agree": 4, "disagree": 0}, "on_each_pair's_order": {"agree": 6, "disagree": 0}, "mean_difference": 0.0125, "mean_absolute_difference_as_percent_of_the_mean_size": 0.0, "mean_absolute_difference_in_changes_between_members_as_percent_of_their_mean_size": 6.3}}}, {"quantity": "shift of the named atom's line from the free molecule's, in eV", "methods_and_checks": ["Plane-wave PAW DFT in VASP 6.6.1, as the difference of total energies with and without a core hole, corrected on a surface for the hole's periodic images. Each functional takes the same structure, which r²SCAN+rVV10 in our DFT code relaxed, mostly from a learned potential's proposal. Each element's binding energies are tied to one measured line, so the functionals' agreement on their size shows little, and it's their changes between members that test them. The runs have a frozen core, and on our test molecules r²SCAN's 2p shifts of Al, Si, P and S were on average 6 to 7% larger than all-electron PySCF's, by up to 0.6 eV, and some metals' were off by as large a share or more. A small shift whose initial- and final-state parts nearly cancel can be off by a larger one. A member with unlike atoms of an element gives the sort that its note names. Unless the quantity names an element, that atom can be of another element from one member to the next, as the one that binds comes first. Outside metals each face has its own zero, its vacuum level, so a change of binding energy between faces includes that of their potentials, and spectra wouldn't show it as it stands. Members can differ in their site and coverage, and their own records have the known errors."], "members": [{"member": "SiMe3Cl", "note": "2p3/2 of Si in C3H9Si, bonded to 3 C, and to 3 Ru of the surface; counted from free SiMe3Cl's Si bonded to 3 C and Cl; its sort is unchecked against measurements", "r²SCAN": -2.21, "RPBE": -2.25, "PBEsol": -2.0}, {"member": "SiMe2Cl2", "note": "2p3/2 of Si in C2H6ClSi, bonded to 2 C and Cl, and to 2 Ru of the surface; counted from free SiMe2Cl2's Si bonded to 2 C and 2 Cl; its sort is unchecked against measurements", "r²SCAN": -2.86, "RPBE": -2.87, "PBEsol": -2.61}, {"member": "SiMeCl3", "note": "2p3/2 of Si in CH3Cl2Si, bonded to C and 2 Cl, and to Ru of the surface; counted from free SiMeCl3's Si bonded to C and 3 Cl; its sort is unchecked against measurements", "r²SCAN": -3.26, "RPBE": -3.24, "PBEsol": -2.99}, {"member": "SiCl4", "note": "2p3/2 of Si in Cl3Si, bonded to 3 Cl, and to 2 Ru of the surface; counted from free SiCl4's Si bonded to 4 Cl; its sort is unchecked against measurements", "r²SCAN": -3.77, "RPBE": -3.73, "PBEsol": -3.47}], "agreement": {"margin": 0.1, "all methods": {"on_each_member's_sign": {"agree": 4, "disagree": 0}, "on_each_pair's_order": {"agree": 6, "disagree": 0}}, "RPBE against r²SCAN": {"on_each_member's_sign": {"agree": 4, "disagree": 0}, "on_each_pair's_order": {"agree": 6, "disagree": 0}, "mean_difference": 0.0025, "mean_absolute_difference_as_percent_of_the_mean_size": 0.9, "mean_absolute_difference_in_changes_between_members_as_percent_of_their_mean_size": 5.3}, "PBEsol against r²SCAN": {"on_each_member's_sign": {"agree": 4, "disagree": 0}, "on_each_pair's_order": {"agree": 6, "disagree": 0}, "mean_difference": 0.257, "mean_absolute_difference_as_percent_of_the_mean_size": 8.5, "mean_absolute_difference_in_changes_between_members_as_percent_of_their_mean_size": 5.7}}}, {"quantity": "Cl 2p3/2 binding energy from the Fermi level, in eV", "methods_and_checks": ["Plane-wave PAW DFT in VASP 6.6.1, as the difference of total energies with and without a core hole, corrected on a surface for the hole's periodic images. Each functional takes the same structure, which r²SCAN+rVV10 in our DFT code relaxed, mostly from a learned potential's proposal. Each element's binding energies are tied to one measured line, so the functionals' agreement on their size shows little, and it's their changes between members that test them. The runs have a frozen core, and on our test molecules r²SCAN's 2p shifts of Al, Si, P and S were on average 6 to 7% larger than all-electron PySCF's, by up to 0.6 eV, and some metals' were off by as large a share or more. A small shift whose initial- and final-state parts nearly cancel can be off by a larger one. A member with unlike atoms of an element gives the sort that its note names. Unless the quantity names an element, that atom can be of another element from one member to the next, as the one that binds comes first. Outside metals each face has its own zero, its vacuum level, so a change of binding energy between faces includes that of their potentials, and spectra wouldn't show it as it stands. Members can differ in their site and coverage, and their own records have the known errors."], "members": [{"member": "SiMe3Cl", "note": "2p3/2 of Cl, bonded to 3 Ru of the surface; its sort is unchecked against measurements", "r²SCAN": 198.92, "RPBE": 198.98, "PBEsol": 199.04}, {"member": "SiMe2Cl2", "note": "2p3/2 of Cl, bonded to 3 Ru of the surface; its sort is unchecked against measurements", "r²SCAN": 198.89, "RPBE": 198.96, "PBEsol": 199.01}, {"member": "SiMeCl3", "note": "2p3/2 of Cl, bonded to 3 Ru of the surface; its sort is unchecked against measurements", "r²SCAN": 198.86, "RPBE": 198.93, "PBEsol": 198.98}, {"member": "SiCl4", "note": "2p3/2 of Cl, bonded to 3 Ru of the surface; its sort is unchecked against measurements", "r²SCAN": 198.8, "RPBE": 198.87, "PBEsol": 198.93}], "agreement": {"margin": 0.1, "all methods": {"on_each_member's_sign": {"agree": 4, "disagree": 0}, "on_each_pair's_order": {"agree": 1, "disagree": 0, "too_close_to_tell": 5}}, "RPBE against r²SCAN": {"on_each_member's_sign": {"agree": 4, "disagree": 0}, "on_each_pair's_order": {"agree": 1, "disagree": 0, "too_close_to_tell": 5}, "mean_difference": 0.0675, "mean_absolute_difference_as_percent_of_the_mean_size": 0.0, "mean_absolute_difference_in_changes_between_members_as_percent_of_their_mean_size": null}, "PBEsol against r²SCAN": {"on_each_member's_sign": {"agree": 4, "disagree": 0}, "on_each_pair's_order": {"agree": 1, "disagree": 0, "too_close_to_tell": 5}, "mean_difference": 0.122, "mean_absolute_difference_as_percent_of_the_mean_size": 0.1, "mean_absolute_difference_in_changes_between_members_as_percent_of_their_mean_size": null}}}, {"quantity": "C 1s binding energy from the Fermi level, in eV", "methods_and_checks": ["Plane-wave PAW DFT in VASP 6.6.1, as the difference of total energies with and without a core hole, corrected on a surface for the hole's periodic images. Each functional takes the same structure, which r²SCAN+rVV10 in our DFT code relaxed, mostly from a learned potential's proposal. Each element's binding energies are tied to one measured line, so the functionals' agreement on their size shows little, and it's their changes between members that test them. The runs have a frozen core, and on our test molecules r²SCAN's 2p shifts of Al, Si, P and S were on average 6 to 7% larger than all-electron PySCF's, by up to 0.6 eV, and some metals' were off by as large a share or more. A small shift whose initial- and final-state parts nearly cancel can be off by a larger one. A member with unlike atoms of an element gives the sort that its note names. Unless the quantity names an element, that atom can be of another element from one member to the next, as the one that binds comes first. Outside metals each face has its own zero, its vacuum level, so a change of binding energy between faces includes that of their potentials, and spectra wouldn't show it as it stands. Members can differ in their site and coverage, and their own records have the known errors."], "members": [{"member": "SiMe3Cl", "note": "1s of C in C3H9Si, bonded to 3 H and Si, and to Ru of the surface; its sort is unchecked against measurements", "r²SCAN": 283.61, "RPBE": 283.64, "PBEsol": 283.64}, {"member": "SiMe2Cl2", "note": "1s of C in C2H6ClSi, bonded to 3 H and Si, and to Ru of the surface; its sort is unchecked against measurements", "r²SCAN": 283.69, "RPBE": 283.72, "PBEsol": 283.72}, {"member": "SiMeCl3", "note": "1s of C in CH3Cl2Si, bonded to 3 H and Si; its sort is unchecked against measurements", "r²SCAN": 283.98, "RPBE": 284.04, "PBEsol": 283.99}], "agreement": {"margin": 0.1, "all methods": {"on_each_member's_sign": {"agree": 3, "disagree": 0}, "on_each_pair's_order": {"agree": 2, "disagree": 0, "too_close_to_tell": 1}}, "RPBE against r²SCAN": {"on_each_member's_sign": {"agree": 3, "disagree": 0}, "on_each_pair's_order": {"agree": 2, "disagree": 0, "too_close_to_tell": 1}, "mean_difference": 0.04, "mean_absolute_difference_as_percent_of_the_mean_size": 0.0, "mean_absolute_difference_in_changes_between_members_as_percent_of_their_mean_size": 8.1}, "PBEsol against r²SCAN": {"on_each_member's_sign": {"agree": 3, "disagree": 0}, "on_each_pair's_order": {"agree": 2, "disagree": 0, "too_close_to_tell": 1}, "mean_difference": 0.0233, "mean_absolute_difference_as_percent_of_the_mean_size": 0.0, "mean_absolute_difference_in_changes_between_members_as_percent_of_their_mean_size": 5.4}}}, {"quantity": "shift from the substrate's own line, of a surface atom that the species has changed, in eV", "methods_and_checks": ["Plane-wave PAW DFT in VASP 6.6.1, as the difference of total energies with and without a core hole, corrected on a surface for the hole's periodic images. Each functional takes the same structure, which r²SCAN+rVV10 in our DFT code relaxed, mostly from a learned potential's proposal. Each element's binding energies are tied to one measured line, so the functionals' agreement on their size shows little, and it's their changes between members that test them. The runs have a frozen core, and on our test molecules r²SCAN's 2p shifts of Al, Si, P and S were on average 6 to 7% larger than all-electron PySCF's, by up to 0.6 eV, and some metals' were off by as large a share or more. A small shift whose initial- and final-state parts nearly cancel can be off by a larger one. A member with unlike atoms of an element gives the sort that its note names. Unless the quantity names an element, that atom can be of another element from one member to the next, as the one that binds comes first. Outside metals each face has its own zero, its vacuum level, so a change of binding energy between faces includes that of their potentials, and spectra wouldn't show it as it stands. Members can differ in their site and coverage, and their own records have the known errors."], "members": [{"member": "SiMe3Cl", "note": "3d5/2 of surface Ru bonded to 9 Ru, and to Cl of the species; its sort is unchecked against measurements", "r²SCAN": -0.28, "RPBE": -0.27, "PBEsol": -0.24}, {"member": "SiMe2Cl2", "note": "3d5/2 of surface Ru bonded to 9 Ru, and to Si of the species; its sort is unchecked against measurements", "r²SCAN": -0.38, "RPBE": -0.37, "PBEsol": -0.38}, {"member": "SiMeCl3", "note": "3d5/2 of surface Ru bonded to 9 Ru, and to Si of the species; its sort is unchecked against measurements", "r²SCAN": -0.41, "RPBE": -0.4, "PBEsol": -0.41}, {"member": "SiCl4", "note": "3d5/2 of surface Ru bonded to 9 Ru, and to Si of the species; its sort is unchecked against measurements", "r²SCAN": -0.38, "RPBE": -0.37, "PBEsol": -0.38}], "agreement": {"margin": 0.1, "all methods": {"on_each_member's_sign": {"agree": 4, "disagree": 0}, "on_each_pair's_order": {"agree": 1, "disagree": 0, "too_close_to_tell": 5}}, "RPBE against r²SCAN": {"on_each_member's_sign": {"agree": 4, "disagree": 0}, "on_each_pair's_order": {"agree": 1, "disagree": 0, "too_close_to_tell": 5}, "mean_difference": 0.01, "mean_absolute_difference_as_percent_of_the_mean_size": 2.8, "mean_absolute_difference_in_changes_between_members_as_percent_of_their_mean_size": null}, "PBEsol against r²SCAN": {"on_each_member's_sign": {"agree": 4, "disagree": 0}, "on_each_pair's_order": {"agree": 1, "disagree": 0, "too_close_to_tell": 5}, "mean_difference": 0.01, "mean_absolute_difference_as_percent_of_the_mean_size": 2.8, "mean_absolute_difference_in_changes_between_members_as_percent_of_their_mean_size": null}}}]}